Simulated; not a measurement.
{"film": "amorphous In–Zn oxide (In:Zn = 1:1)", "defect": "an oxygen vacancy", "method": "Plane-wave PAW DFT in VASP 6.6.1, with the potentials In_d, Ga_d_GW, Zn, O and H, at 450 eV, in a periodic amorphous cell of about 72 metal atoms, made self-consistent at the one k-point (¼, ¼, ¼). Each run begins with a rough one in PBEsol, which in a charged cell gives a BRMIX warning, as it starts from neutral atoms. Every run is a single point at a structure that r²SCAN relaxed in our DFT code, in a cell that a learned potential had quenched. A defect's structure is a minimum from a search about one site. It needn't be the lowest there, nor its charge the stable one. The cell has one defect for about 100 O, and a uniform background cancels any charge. Its O are matched to the perfect film's by the least movement, which also names any vacant site, and a distance from the defect is from the nearest of that site and its H. r²SCAN and LAK are meta-GGAs, and HSE06 is a screened hybrid. A quadrupole coupling, as NMR sees it, is C_Q = eQV_zz/h, where V_zz is the largest principal value in size of the electric field gradient at the nucleus, with the atoms at rest and no spin. η is that tensor's asymmetry, from 0 to 1, and near 1 the sign of C_Q means little. Q is 2.85783 for ²H, −25.58 for ¹⁷O, 772 for ¹¹⁵In, 107 for ⁷¹Ga and 122 for ⁶⁷Zn, in mb (Pyykkö, Mol. Phys. 116, 1328, 2018), the last good to 8%. The cores are frozen, so their polarisation is left out. The atoms described are any H, any hydroxyl's O, the nearest metal to any H on metal and, where electrons are trapped, the nearby metal or pair of metals whose spheres gain most s electrons in r²SCAN. Beside an H, those must also match the metals that hold the electrons in our DFT code. If that leaves no O or no metal, the most changed one is added, which is that within 4 Å whose 1s level the defect moves most, up or down. In, Ga and Zn count as bonded to O within 2.65, 2.35 and 2.5 Å, and to H within 2.45, 2.2 and 2.25, and H to O within 1.3.", "film's_making": "The film is modelled by 7 cubic, periodic and stoichiometric cells of 162 atoms, with no surface and no hydrogen of their own. A learned potential cooled each from a melt, at 10 K/ps from 1,900 to 700 K, at no pressure. 5 more of this film's cells were dropped for beginning to crystallise. r²SCAN relaxed the cells to zero pressure, though a cube keeps a shear stress of about 1 GPa, and aged them: it put a vacancy (neutral, and +2) or a proton at each O, or a hydride beside each metal atom, relaxed, undid that and relaxed again, and kept any form that was over 0.04 eV lower with no O–O or metal–metal bond. A wider search can still find lower ones. A sputtered or ALD film isn't made so, and its structure may differ.", "known_errors": "Against PySCF's r²SCAN with all electrons in 11 small molecules, the gradients at In, Ga and Zn were on average 10 to 12% too small with the usual potentials, and 2 to 4% with semicore ones, which free the next s and p shells. With either they were about 4% too small at O, and 3% too large at H. In four cells of amorphous InGaZnO₄, semicore potentials raised In's by 10%, Ga's by 9% and Zn's by 4%. No value here is corrected for that. In five defects' cells with the usual potentials, a cutoff of 600 eV or four k-points moved an element's in r²SCAN by under 1% on average. No larger cell was tried, and no second code has repeated a film.", "lab_check": "Against seven measured couplings of Zn, Ga and O in crystalline oxides and hydroxides, r²SCAN's median miss was 20%, which misses our bar of 15%, LAK's 20% and HSE06's 18%. r²SCAN's were 20 to 26% too small at three Ga, 43% at the one Zn, and up to 17% too large at three O. With semicore potentials, which we tried afterwards, its median miss was 18%. We found none at In or H, or in a film.", "series": "Quadrupole couplings: oxygen vacancies in amorphous In–Zn oxide (In:Zn = 1:1)", "cell": {"name": "cell 6, site 132", "atoms_with_no_defect": "In36 Zn36 O90", "side_Å": 12.78, "film's_density_g/cm³": 6.32}, "charge": "0", "metals_about_the_vacant_site_in_the_perfect_film": "InZn3", "atoms_within_4_Å_of_the_defect_or_described_below,_by_their_numbers_in_this_cell,_xyz_in_Å": "the vacant site: 0.00 0.00 0.00; In 31: -0.22 -1.55 1.11; Zn 63: -1.92 0.33 -0.40; Zn 45: 0.31 1.95 1.17; Zn 38: 0.13 1.16 -2.04; O 109: 0.45 2.50 -0.74; In 8: 2.85 -0.09 0.59; O 95: -1.82 1.21 -2.17; O 140: -1.23 -2.88 -0.37; O 102: -2.55 1.61 0.94; O 134: 2.29 1.86 1.17; O 128: 2.06 -1.01 2.26; O 138: -0.24 1.33 2.94; O 73: -2.30 -1.44 1.80; O 127: 3.27 0.85 -1.29; O 149: 1.14 0.40 -3.46; O 159: -3.68 -0.55 -0.67; Zn 66: -2.31 1.06 2.80; Zn 52: 2.54 2.74 -0.77; O 137: 3.28 -1.89 -0.52; O 92: 0.82 -3.54 1.36; O 132: -0.18 -2.01 3.43; In 25: 0.97 -0.15 3.86", "about_this_form": ["In r²SCAN this form's highest filled level lies over the conduction edge or within 0.3 eV of it, so in a larger cell the band may take its electrons."], "nuclei": [{"nucleus": "¹⁷O of atom 109", "is": "the most changed O within 4 Å", "neighbours_(and_how_many_O_each_metal_has)": "Zn at 1.89 Å (3 O), Zn at 1.99 Å (4 O), Zn at 2.10 Å (6 O), In at 2.19 Å (6 O)", "from_the_defect_Å": 2.65, "in_the_perfect_film": "Zn at 1.93 Å (4 O), Zn at 2.05 Å (5 O), Zn at 2.05 Å (6 O), In at 2.12 Å (6 O)", "moved_from_there_Å": 0.14, "in_the_perfect_film_in_r²SCAN": {"C_Q_MHz": -2.66, "η": 0.49}, "C_Q_MHz": {"r²SCAN": 2.89, "LAK": 2.75, "HSE06": 2.93}, "η": {"r²SCAN": 0.86, "LAK": 0.86, "HSE06": 0.94}}, {"nucleus": "¹¹⁵In of atom 31", "is": "a metal with a share of the trapped electrons", "neighbours": "O at 2.19, 2.23, 2.25, 2.36 and 2.62 Å; nearest metal Zn at 2.95 Å", "from_the_defect_Å": 1.92, "in_the_perfect_film": "O at 2.14, 2.16, 2.18, 2.20, 2.24 and 2.37 Å; nearest metal Zn at 2.93 Å", "moved_from_there_Å": 0.24, "s_electrons_gained_in_r²SCAN": 0.13, "in_the_perfect_film_in_r²SCAN": {"C_Q_MHz": -110, "η": 0.36}, "C_Q_MHz": {"r²SCAN": -100, "LAK": -116, "HSE06": -120}, "η": {"r²SCAN": 0.8, "LAK": 0.68, "HSE06": 0.68}}], "other_atoms_within_4_Å": {"columns": "the atom (and its neighbours), its distance from the defect in Å, C_Q in MHz in the perfect film in r²SCAN, the same here in r²SCAN, LAK and HSE06, and η here in r²SCAN", "rows": ["Zn 63 (3 O, was 4 O) 1.99 15.7 13.2 12.8 12.8 0.61", "Zn 45 (4 O, was 5 O) 2.29 -17.6 28.7 28.9 28.8 0.80", "Zn 38 (3 O, was 4 O) 2.35 -20.2 45.9 46.5 46.4 0.41", "In 8 (5 O) 2.91 325 293 290 310 0.21", "O 95 (In2Zn2) 3.08 2.73 3.00 2.81 3.13 0.79", "O 140 (In2Zn2) 3.15 -1.64 -1.65 1.61 -1.78 0.92", "O 102 (InZn3) 3.15 1.50 -1.68 -1.51 -1.81 0.69", "O 134 (InZn3) 3.17 -1.87 -1.66 -1.52 -1.78 0.51", "O 128 (In3Zn) 3.23 3.20 3.99 3.74 4.13 0.60", "O 138 (InZn3) 3.24 2.37 2.33 2.27 2.39 0.72", "O 73 (In3) 3.26 2.30 2.77 2.50 2.90 0.24", "O 127 (In3Zn) 3.62 2.66 2.63 2.46 2.78 0.36", "O 149 (InZn3) 3.66 1.61 1.70 1.69 1.69 0.38", "O 159 (InZn3) 3.78 1.87 1.89 1.81 1.93 0.32", "Zn 66 (4 O) 3.78 -30.8 -31.1 -31.4 -32.4 0.27", "Zn 52 (6 O) 3.81 -7.4 8.4 8.5 8.4 0.84", "O 137 (In3Zn, was In2Zn) 3.82 3.79 3.06 2.76 3.21 0.24", "O 92 (In3Zn) 3.87 -3.05 -3.10 -2.88 -3.33 0.89", "O 132 (In4) 3.98 1.94 2.45 2.29 2.57 0.64", "In 25 (5 O) 3.98 -160 -135 -132 -142 0.95"]}, "run_times": ["r²SCAN ground state, with core levels and field gradients, in VASP, 2 runs (161 to 162 atoms): 487 to 517 s each on 16 vCPUs (Intel Xeon).", "LAK ground state, with core levels and field gradients, in VASP (161 atoms): 789 s on 16 vCPUs (Intel Xeon).", "HSE06 ground state, with core levels and field gradients, in VASP (161 atoms): 3,630 s on 16 vCPUs (Intel Xeon)."]}